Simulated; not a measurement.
{"formula": "Pd8AlSn2", "space_group": "Immm", "property": "orbital make-up of the electronic states", "method": {"name": "r²SCAN, with Löwdin's projections of the states", "program": "our DFT code", "known_error": "In our tests on 61 crystals, our DFT code and VASP agreed within 0.05 eV on a centre and 1 point on a share nine times in ten, but another choice of orbitals often changes a share by 10 to 60% of itself, and typically moves a centre by 0.1 eV, or by 0.3 for an early metal's d and 0.7 for a metal's p."}, "notes": ["Our DFT code projects the states on free atoms' orbitals, made orthogonal by Löwdin's method, and our own script averages over energy, so counts and shares are approximate.", "A shell's centre is the mean energy of the middle 80% of its filled states, over all its element's atoms, and its marks are the means around their 10% and 90% points. Its count includes its share of the bonds, so a formally empty shell has one too.", "Energies are from the Fermi level, and states are counted down to −12 eV, or −17 for Al 3p, Sn 5s and Sn 5p. A shell may have gaps between its marks, so its centre is a mean and needn't be a level. Weight in a distant band can pull a mark far out, and the centre too.", "Densities of states are of both spins, and are converged to about 5%, except beside narrow peaks and in dips. Those at the Fermi level are averaged over about 0.1 eV, so beside a steep edge they take in its tail.", "The rest of the states lies in shells that aren't named, such as most elements' outer s, or in no orbital, as between the atoms. Most metals' empty p shells aren't projected on, so their neighbours' counts and shares take in part of that weight.", "These states are calculated without spin–orbit coupling, which would split Sn 5p."], "structure": {"cell": {"a": 4.1, "b": 7.33, "c": 11.882}, "sites": [["Pd", "4g", 0, 0.2901, 0], ["Pd", "4i", 0, 0, 0.1437], ["Pd", "8l", 0, 0.2379, 0.341], ["Al", "2b", 0, 0.5, 0.5], ["Sn", "4j", 0.5, 0, 0.3182]], "relaxed_in": "r²SCAN", "starting_structure": "a calculated one from the Alexandria database"}, "values": {"filled_shells": {"Pd 4d": {"electrons_per_atom": 9.4, "centre_eV": -2.9, "lower_mark_eV": -4.8, "upper_mark_eV": -1.2}, "Al 3p": {"electrons_per_atom": 1.9, "centre_eV": -3.84, "lower_mark_eV": -5.7, "upper_mark_eV": -0.9}, "Sn 5s": {"electrons_per_atom": 1.3, "centre_eV": -8.1, "lower_mark_eV": -9.5, "upper_mark_eV": -2.0}, "Sn 5p": {"electrons_per_atom": 2.5, "centre_eV": -3.89, "lower_mark_eV": -5.7, "upper_mark_eV": -0.8}}, "states_at_the_fermi_level_per_eV_per_atom": 0.29, "mean_states_per_eV_per_atom_in_ranges_from_the_fermi_level": {"−1.5 to 0 eV": 0.85, "−0.3 to 0 eV": 0.35, "0 to 0.3 eV": 0.27, "0 to 1.5 eV": 0.32}, "shares_at_the_fermi_level_percent": {"Pd 4d": 49, "Sn 5p": 21, "Al 3p": 9, "Sn 5s": 4, "the rest": 17}, "states_at_the_fermi_level_per_eV_per_atom_of_its_element": {"Pd 4d": 0.2, "Al 3p": 0.3, "Sn 5s": 0.071, "Sn 5p": 0.34}}, "ground_state": {"method": "r²SCAN", "program": "our DFT code", "energy_above_hull_meV_per_atom": 58, "magnetic_order": "none"}, "notes_on_the_results": {"notes": ["Within 1.5 eV of the Fermi level the density of states, per eV and atom and averaged over about 0.1 eV, is highest (1.96) at the lower end of that range. Within 1.5 eV of the Fermi level it is lowest (0.26) at +0.25 eV."]}, "run_times": {"this_property": ["Our DFT code, r²SCAN single point with density of states (11 atoms, 10×10×10 k-mesh, 18×18×18 k-mesh for the density of states): 60 s on 16 vCPUs (AMD EPYC)."]}}